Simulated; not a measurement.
{"formula": "CuZn", "space_group": "Pm-3m", "property": "sound speeds, the Debye temperature, and rough estimates of the thermal conductivity", "method": {"name": "Christoffel's equation for sound, starting from the crystal as relaxed in LDA", "program": "dft", "run_in": "LDA", "by_quantity": ["Debye temperature, longitudinal speed of sound, transverse speed of sound: LDA, from the elastic constants"], "in_general": "The elastic constants, from strained cells in the ground state's own method, give the speeds and the Debye temperature. Cahill's model gives the conductivity of a glass, and Slack's formula a rough one for the crystal, with no scattering calculated and the anharmonicity guessed from Poisson's ratio. In our test on 51 measured crystals, with r²SCAN's elastic constants, Slack's was typically off by a factor of 2.6, either way. The ground state's own program gives the stresses. Our own scripts fit the elastic constants to them, and apply the published formulas."}, "values": {"longitudinal_sound_speed_of_a_polycrystal_in_km/s": 4.79, "shear_sound_speed_of_a_polycrystal_in_km/s": 2.08, "Debye_mean_of_the_sound_speeds_in_km/s": 2.03, "highest_sound_speed_in_any_direction_in_km/s": 5.71, "lowest_sound_speed_in_any_direction_in_km/s": 0.79, "acoustic_impedance_of_a_polycrystal_in_MRayl": 43.4, "Debye_temperature_from_the_elastic_constants_in_K": 265, "least_lattice_thermal_conductivity_at_300_K_by_Cahill's_model_in_W/(m_K)": 0.86, "lattice_thermal_conductivity_at_300_K_by_Slack's_formula_in_W/(m_K)": null}, "structure": {"cell": {"a": 2.87}, "sites": [["Cu", "1a", 0, 0, 0], ["Zn", "1b", 0.5, 0.5, 0.5]], "relaxed_in": "LDA", "starting_structure": "a measured one from the Crystallography Open Database"}, "notes_on_the_results": {"notes": ["Sound, from the elastic constants by the DFT code's LDA: in a polycrystal 4.79 km/s lengthwise and 2.08 in shear, from a bulk modulus of 156 GPa, a shear modulus of 39.1 GPa and a density of 9.06 g/cm³. Its acoustic impedance is 43.4 MRayl.", "The three waves' speeds in km/s are 4.24, 3.40 and 3.40 along a. Over all directions they range from 0.79 to 5.71.", "Debye temperature: 265 K, from a mean speed of 2.03 km/s, which is over the single crystal's directions and weights the slowest waves most.", "Cahill's model gives 0.86 W/(m K) at 300 K for the conductivity that its lattice would have as a glass, which is roughly the least that it could have.", "In LDA it is a metal, whose electrons carry and scatter heat, so Slack's estimate is left out."]}, "run_times": {"this_calculation": ["LDA relaxation in a fixed cell for the elastic constants, 2 runs (2 atoms, 28×28×28 k-mesh, 1 step): 4 to 11 s each on 16 vCPUs."]}}